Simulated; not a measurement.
{"formula": "BeAl2O4", "space_group": "Pnma", "property": "the elastic constants, and the bulk, shear and Young's moduli, in a hybrid", "method": {"name": "small strains in a hybrid, starting from the crystal as relaxed in r²SCAN0", "program": "dft", "run_in": "r²SCAN0", "as_run": ["The DFT code strained the relaxed crystal in r²SCAN0. Its stresses are corrected for a coarse k-mesh by runs of r²SCAN."], "in_general": "The crystal is strained slightly along each independent direction, in the hybrid that relaxed it and its own magnetic order. Each cell's atoms are relaxed on a coarse k-mesh, and r²SCAN's change of stress on a fine one corrects for that, except in a magnetic or correlated insulator, or where a strain nearly closes r²SCAN's gap. The moduli are Hill's means at 0 K. The DFT code relaxes the crystal and each strained cell's atoms, and gives the stresses. Our own scripts combine them and fit the constants."}, "notes": ["The DFT code strained the relaxed crystal in r²SCAN0. Its stresses are corrected for a coarse k-mesh by runs of r²SCAN."], "values": {"bulk_modulus_in_GPa": 251, "shear_modulus_in_GPa": 173, "Young's_modulus_in_GPa": 423}, "structure": {"cell": {"a": 9.338, "b": 5.436, "c": 4.395}, "sites": [["Be", "4c", 0.0926, 0.25, 0.4326], ["Al", "4a", 0, 0, 0], ["Al", "4c", 0.2725, 0.25, 0.9948], ["O", "4c", 0.0902, 0.25, 0.7868], ["O", "4c", 0.4332, 0.25, 0.2412], ["O", "8d", 0.1633, 0.0156, 0.2564]], "relaxed_in": "r²SCAN0", "starting_structure": "a measured one from the Crystallography Open Database"}, "notes_on_the_results": {"notes": ["Elastic constants in GPa (atoms relaxed under strains of about 1%, x along a and y in the plane of a and b): C₁₁ = 473, C₁₂ = 134, C₁₃ = 117, C₂₂ = 501, C₂₃ = 111, C₃₃ = 563, C₄₄ = 158, C₅₅ = 165, C₆₆ = 158.", "A polycrystal, by Hill's mean: bulk modulus 251 GPa, shear modulus 173 GPa, Young's modulus 423 GPa, Poisson's ratio 0.22.", "Held at the hybrid's lattice and not its own, and with its atoms relaxed, r²SCAN gives a bulk modulus of 255 GPa and a shear modulus of 171 GPa."]}, "run_times": {"this_calculation": ["r²SCAN relaxation in a fixed cell for the elastic constants, 7 runs (28 atoms, 80 k-points): from 28 s (4 steps) to 52 s (6 steps) on 16 vCPUs, summing to 4.9 min.", "r²SCAN0 relaxation in a fixed cell for the elastic constants, 6 runs (28 atoms, 18 k-points): from 79 s (4 steps) to 4.0 min (6 steps) on 16 vCPUs (AMD EPYC), summing to 16 min.", "r²SCAN single point for the elastic constants, 12 runs (28 atoms): from 3 s (18 k-points) to 9 s (80 k-points) on 4 vCPUs (AMD EPYC), summing to 71 s.", "Together these used 5.7 vCPU-hours."]}}